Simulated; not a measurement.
{"formula": "LiUO2(PO4)", "space_group": "P-1", "property": "refractive index and optical absorption", "method": {"name": "r²SCAN by independent particles, moved to HSE06's gap, without excitons, local fields, phonons or spin–orbit coupling", "program": "dft", "known_error": "In our tests on 54 crystals with direct gaps over 1.2 eV, it missed the refractive index measured below the gap by 3% on average, while Abbe numbers were about a quarter too high, and absorption near the edge was often only half the measured."}, "notes": ["The onsets share the error of HSE06's gap.", "Coordinates of k are in the reciprocal axes of the conventional cell.", "The remaining notes are on the crystal's structure and ground state.", "Where empty 5f levels set the gap, that in r²SCAN can be far narrower than a hybrid functional's, and we haven't tested it against measurement.", "With spin–orbit coupling a gap in r²SCAN is usually too narrow, so it needn't be nearer the real one than the gap without."], "caution": "Some of these results are doubtful; see the notes after them.", "values": {"refractive_index_at_long_wavelengths": 1.77, "electronic_permittivity": 3.15, "refractive_index_at_589_nm": 1.81, "refractive_index_at_589_nm_by_polarisation": {"at 37° from a": 1.76, "at 33° from b": 1.81, "at 51° from c": 1.84}, "birefringence_at_long_wavelengths": 0.081, "birefringence_at_589_nm": 0.076, "abbe_number": 35, "onset_of_direct_absorption_at_1_per_μm_eV": 4.48, "onset_above_band_gap_eV": 0.15, "onset_of_direct_absorption_at_10_per_μm_eV": 4.7, "direct_absorption_at_589_nm_per_μm": 0, "efficiency_of_an_ideal_solar_cell_0.5_μm_thick_by_direct_absorption_percent": 0.0}, "structure": {"cell": {"a": 5.019, "b": 9.908, "c": 10.949, "alpha": 64.56, "beta": 76.73, "gamma": 76.47}, "sites": [["Li", "2i", 0.0506, 0.3846, 0.2624], ["Li", "2i", 0.0593, 0.9089, 0.1991], ["U", "2i", 0.0052, 0.7228, 0.0163], ["U", "2i", 0.4898, 0.7931, 0.4809], ["P", "2i", 0.4241, 0.1084, 0.2358], ["P", "2i", 0.4402, 0.5864, 0.2786], ["O", "2i", 0.1566, 0.7674, 0.5836], ["O", "2i", 0.1741, 0.1861, 0.6186], ["O", "2i", 0.1996, 0.1077, 0.9721], ["O", "2i", 0.2172, 0.2458, 0.162], ["O", "2i", 0.2226, 0.556, 0.01], ["O", "2i", 0.2596, 0.4339, 0.7954], ["O", "2i", 0.2519, 0.7082, 0.176], ["O", "2i", 0.2849, 0.8813, 0.8486], ["O", "2i", 0.3301, 0.9591, 0.2658], ["O", "2i", 0.332, 0.4333, 0.3411], ["O", "2i", 0.4339, 0.0979, 0.3795], ["O", "2i", 0.4366, 0.64, 0.3906]], "relaxed_in": "r²SCAN", "starting_structure": "a calculated one from the Materials Project"}, "ground_state": {"method": "r²SCAN", "program": "dft", "energy_above_hull_meV_per_atom": 5, "magnetic_order": "none"}, "notes_on_the_results": {"notes": ["Every transition is moved up by 1.83 eV, which makes the least direct gap 4.33 eV, as in HSE06. That is also its band gap.", "The transition across r²SCAN's least direct gap, at the zone-boundary point k = (0.5, 0, 0.5), is forbidden or nearly so: its Kane energy 2|p|²/m is under 0.01 eV. No transition at that point up to 3.0 eV higher has a mean Kane energy of 1 eV.", "Some polarisation reaches 1 per μm at 4.38 eV, and at 4.64 eV all of them do, a spread of 0.26 eV. The first polarisation lies nearly perpendicular to the ac plane and the last nearly perpendicular to the bc plane, 84° apart.", "Up to 11 eV, the mean ε₂, smoothed, has peaks of 1.9 at 5.3 eV, 1.1 at 6.8 eV, 1.6 at 8.8 eV and 2.0 at 10.0 eV.", "With an empty 5f shell, the real absorption can begin far under HSE06's gap. UO₃'s begins about 1 eV under it (Wei et al., Chem. Sci. 16, 6744, 2025), and uranyl salts absorb from 2.5 eV (Skrodzki et al., Sci. Rep. 8, 11629, 2018), though our HSE06 gives UO₂F₂ a gap of 5.0 eV. If p, d or f levels of uranium form a band edge, spin–orbit coupling mixes them, which can brighten a weak or forbidden transition, though not one that parity forbids, and can shrink the spread between polarisations. r²SCAN misplaces the f levels of uranium, so the transitions from or to them are unreliable.", "Spin–orbit coupling, which is left out, narrows the least direct gap by 0.23 eV, and may move the onsets by as much.", "A uranyl group also absorbs light from about 2.5 eV (Skrodzki et al., 2018, Sci. Rep. 8, 11629), by an excitation within the group, which a band gap leaves out.", "The remaining notes are on the crystal's structure and ground state.", "Started from a learned potential's guess instead, DFT relaxes the crystal into another form, with space group P-1 and 15.60 Å³ per atom, which is 5 meV per atom lower.", "The crystal lies 5 meV per atom above another structure of this formula, one built by analogy with a form of LiUAsO₆, in space group P-1 too but 13% larger in volume."]}, "run_times": {"this_property": ["HSE06 single point with band energies (36 atoms, 24 k-points, bands at 4 k-points): 6.2 min on 32 vCPUs (AMD EPYC).", "r²SCAN single point with independent-particle optics, 2 runs (36 atoms, 48 k-points): 37 s (1 k-point for the optics, 103 empty bands) and 11 min (152 empty bands) on 16 vCPUs (AMD EPYC).", "Together these used 6.4 vCPU-hours."]}}